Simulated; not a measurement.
{"formula": "Mg8Pd2Sn", "space_group": "Imm2", "property": "orbital make-up of the electronic states", "method": {"name": "r²SCAN, with Löwdin's projections of the states", "program": "our DFT code", "known_error": "In our tests on 61 crystals, our DFT code and VASP agreed within 0.05 eV on a centre and 1 point on a share nine times in ten, but another choice of orbitals often changes a share by 10 to 60% of itself, and typically moves a centre by 0.1 eV, or by 0.3 for an early metal's d and 0.7 for a metal's p."}, "notes": ["Our DFT code projects the states on free atoms' orbitals, made orthogonal by Löwdin's method, and our own script averages over energy, so counts and shares are approximate.", "A shell's centre is the mean energy of the middle 80% of its filled states, over all its element's atoms, and its marks are the means around their 10% and 90% points. Its count includes its share of the bonds, so a formally empty shell has one too.", "Energies are from the Fermi level, and states are counted down to −12 eV, or −17 for Sn 5s and Sn 5p. A shell may have gaps between its marks, so its centre is a mean and needn't be a level. Weight in a distant band can pull a mark far out, and the centre too.", "Densities of states are of both spins, and are converged to about 5%, except beside narrow peaks and in dips. Those at the Fermi level are averaged over about 0.1 eV, so beside a steep edge they take in its tail.", "These states are calculated without spin–orbit coupling, which would split Sn 5p."], "caution": "Some of these results are doubtful; see the notes after them.", "structure": {"cell": {"a": 4.587, "b": 14.167, "c": 6.799}, "sites": [["Mg", "2a", 0, 0, 0], ["Mg", "2b", 0, 0.5, 0.2171], ["Mg", "4d", 0, 0.166, 0.6813], ["Mg", "4d", 0, 0.2083, 0.1215], ["Mg", "4d", 0, 0.3805, 0.8194], ["Pd", "4d", 0, 0.3388, 0.4281], ["Sn", "2a", 0, 0, 0.4228]], "relaxed_in": "r²SCAN", "starting_structure": "a calculated one from the Alexandria database"}, "values": {"filled_shells": {"Pd 4d": {"electrons_per_atom": 9.7, "centre_eV": -3.2, "lower_mark_eV": -3.9, "upper_mark_eV": -2.4}, "Sn 5s": {"electrons_per_atom": 1.8, "centre_eV": -7.86, "lower_mark_eV": -9.1, "upper_mark_eV": -3.3}, "Sn 5p": {"electrons_per_atom": 4.4, "centre_eV": -2.87, "lower_mark_eV": -5.2, "upper_mark_eV": -0.9}}, "states_at_the_fermi_level_per_eV_per_atom": 0.29, "mean_states_per_eV_per_atom_in_ranges_from_the_fermi_level": {"−1.5 to 0 eV": 0.33, "−0.3 to 0 eV": 0.29, "0 to 0.3 eV": 0.29, "0 to 1.5 eV": 0.32}, "shares_at_the_fermi_level_percent": {"Sn 5p": 12, "Pd 4d": 5, "Sn 5s": 1, "the rest": 82}, "states_at_the_fermi_level_per_eV_per_atom_of_its_element": {"Pd 4d": 0.078, "Sn 5s": 0.034, "Sn 5p": 0.39}}, "ground_state": {"method": "r²SCAN", "program": "our DFT code", "energy_above_hull_meV_per_atom": 60, "magnetic_order": "none"}, "notes_on_the_results": {"notes": ["Within 1.5 eV of the Fermi level the density of states, per eV and atom and averaged over about 0.1 eV, is highest (0.39) at −1.10 eV. Within 1.5 eV of the Fermi level it is lowest (0.28) at +0.10 eV.", "The rest of the states lies in shells that aren't named, such as most elements' outer s, or in no orbital, as between the atoms. At the Fermi level it is so large that the named shells are a poor description. Most metals' empty p shells aren't projected on, so their neighbours' counts and shares take in part of that weight."]}, "run_times": {"this_property": ["Our DFT code, r²SCAN single point with density of states (11 atoms, 8×8×8 k-mesh, 15×15×15 k-mesh for the density of states): 83 s on 16 vCPUs (AMD EPYC)."]}}